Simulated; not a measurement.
{"formula": "Ag4CdSi2S7", "space_group": "Cc", "property": "point defect", "of": {"defect": "Co on Cd's site"}, "method": {"name": "r²SCAN supercell at one k-point, searched from several starting structures in PBEsol, corrected for its size, and set against HSE06's band edges", "program": "VASP 6.6.1, with our DFT code for the band edges and the permittivity, and pydefect 0.10.1 for the correction", "known_error": "Twenty-nine levels of Ti to Cu, nearly all in tetrahedral semiconductors, were 0.2 eV from measured ones on average, but both in gaps of over 3.5 eV were 0.8 too high; formation energies were 0.5 eV off for Schottky and Frenkel pairs, nearly all in halides, and a like calculation of neutral oxygen vacancies was 0.8 eV off."}, "notes": ["Charges from +3 to −3 were calculated, in a supercell of 84 atoms whose images lie 10.6 Å apart. There, at one mean-value k-point, away from Γ, VASP relaxed 39 defect structures with PBEsol, and then, with r²SCAN, the best at each charge that the defect held. A relaxation stops, often at its first step in the second functional, once it is predicted to gain under 4 meV more in the first or 8 meV in the second, and that gain is counted. One that runs out of steps may have up to 50 meV left. The size correction (after Kumagai and Oba) uses a static permittivity of 9.4 to 9.5 by axis.", "The remaining notes are on the crystal's structure and ground state.", "r²SCAN puts Cu's and Ag's filled d levels too high, so such a compound's gap is typically 0.6 to 1.1 eV too narrow, and can close."], "caution": "Some of these results are doubtful; see the notes after them.", "values": {"host_band_gap_eV": 2.38, "stable_charges": [0, -1], "further_charges_may_be_stable": true, "transition_levels": [{"charges": "0/-1", "above_valence_band_eV": 1.85, "below_conduction_band_eV": 0.53}], "formation_energy_with_fermi_level_at_valence_band_top_eV": {"+1": 0.39, "0": 0.13, "-1": 1.98}, "formation_energy_with_fermi_level_in_mid_gap_eV": 0.13, "growth_for_these_energies": {"favours_the_defect": "most", "chemical_potentials_from_elements_at_0_K_eV": {"Co": -0.52, "Cd": -1.22}, "in_equilibrium_with": ["elemental Ag", "solid SiS₂ from the Materials Project", "solid Ag₁₀Si₃S₁₁ from the Materials Project", "solid Ag₂CdSiS₄ (structure by analogy)", "solid Co₃S₄ from the Materials Project"]}, "unpaired_electrons": {"0": 3, "-1": 2}, "capture_of_a_carrier": {"charge_before": -1, "captures": "hole", "zero_phonon_line_eV": 1.85, "relaxation_energy_eV": 0.29, "mean_phonon_energy_meV": 33, "huang_rhys_factor": 8.8, "classical_barrier_to_nonradiative_capture_eV": 2.06, "emission_peak_if_radiative_eV": 1.56, "emission_width_at_300_K_eV": 0.31}}, "structure": {"cell": {"a": 17.219, "b": 6.712, "c": 10.566, "beta": 93.35}, "sites": [["Ag", "4a", 0, 0.1034, 0], ["Ag", "4a", 0.0675, 0.2875, 0.3618], ["Ag", "4a", 0.219, 0.3033, 0.077], ["Ag", "4a", 0.2705, 0.1688, 0.46], ["Cd", "4a", 0.426, 0.1659, 0.1719], ["Si", "4a", 0.1362, 0.1856, 0.7157], ["Si", "4a", 0.3457, 0.3276, 0.7883], ["S", "4a", 0.0475, 0.3237, 0.8185], ["S", "4a", 0.1088, 0.1121, 0.1717], ["S", "4a", 0.1591, 0.3472, 0.5535], ["S", "4a", 0.2416, 0.1769, 0.8528], ["S", "4a", 0.3173, 0.3661, 0.2633], ["S", "4a", 0.3861, 0.1952, 0.6218], ["S", "4a", 0.4312, 0.2795, 0.9381]], "relaxed_in": "r²SCAN", "starting_structure": "a guess, made by putting other elements into another crystal's structure, and relaxing or resizing it with learned potentials"}, "ground_state": {"method": "r²SCAN", "program": "our DFT code", "energy_above_hull_meV_per_atom": 5, "magnetic_order": "none"}, "notes_on_the_results": {"notes": ["Aligned by the mean electrostatic potential, HSE06's valence-band top lies 0.50 eV below r²SCAN's, and its conduction-band bottom 0.19 eV above r²SCAN's, whose gap is 1.69 eV with the supercell's settings. Unless it is said below, a deep level stays put while those edges move, so its depth changes by that edge's shift.", "No positive state was found to be stable in the gap (though the crossing (+1/0) lies only 0.26 eV inside the valence band).", "At a charge of 0, with three unpaired electrons and 88% of the atoms' spin on one Co, it has 4 S at 2.30 to 2.36 Å, where Cd had 4 S at 2.53 to 2.59 Å. At a charge of −1, with two unpaired electrons and 96% of the atoms' spin on one Co, it has 4 S at 2.30 to 2.37 Å, where Cd had 4 S at 2.53 to 2.59 Å.", "These energies put the crystal 5 meV per atom above its competing phases of other formulas, which is within the functional's error, so it is taken as level with them, which narrows the chemical potentials' range or fixes them.", "At a charge of −1 the defect can capture a hole from the valence-band top, which frees 1.85 eV. The atoms then move, by 4.1 amu^½ Å in mass-weighted distance, and give 0.29 eV to phonons, so the emission peaks at 1.56 eV. Of that relaxation, 0.10 eV is the correction for the cell's size, mostly for the ions' polarisation beyond it. The motion and its forces are only those within the cell. By the forces that set off that motion, the phonons' mean energy is 33 meV, and so the Huang–Rhys factor is 8.8. That makes the band 0.23 eV wide at half its height in the cold, and 0.31 eV at 300 K. The two states' parabolas cross 2.1 eV up, which is the classical barrier to capture without light. Any error in HSE06's gap passes into these energies. Stiff modes rule the phonons' mean energy, so the Huang–Rhys factor is a lower bound. This isn't the light of a transition within Co's own d or f shells, which wasn't calculated. In our tests in GaN, this method's emission peaks were 0.15 to 0.9 eV too low.", "Where Co has a partly filled d or f shell, its levels are less sure, since r²SCAN misplaces such a shell. At a charge of +3 a state with two unpaired electrons lay lowest in PBEsol, but had some of its charge in a band. So the one that was kept, with no unpaired electrons, may be an excited state, and that charge more stable than it seems.", "These numbers aren't settled, and are only for information. With the Fermi level at the valence-band top, the formation energy came out at 1.56 eV at a charge of +3.", "With the Fermi level at the valence-band top, the formation energy is 9.09 eV at a charge of −3. By these runs that charge is never stable, and in a larger cell the defect may not keep it.", "With the Fermi level less than 0.40 eV below the conduction-band bottom its energy is below zero, so it would form until it had pushed the Fermi level back.", "At a charge of +1, where it isn't stable, the last carriers may be the band's own, which only so small a cell holds near the defect. Only the nearest neighbours are listed, so longer bonds may be left out."]}, "run_times": {"this_property": ["Our DFT code, r²SCAN single point (28 atoms, 24 k-points): 44 s on 4 vCPUs (AMD EPYC).", "Our DFT code, HSE06 single point with band energies (28 atoms, 30 k-points, bands at 2 k-points): 7.4 min on 32 vCPUs (AMD EPYC).", "Our DFT code, r²SCAN single point with band energies (28 atoms, 36 k-points, bands at 4 k-points): 16 s on 16 vCPUs (AMD EPYC).", "Our DFT code, r²SCAN DFPT Γ-point phonons, permittivity and Born charges with their ground state (28 atoms, 24 k-points, further k-points of its own for the field's response): 5.5 min on 16 vCPUs (AMD EPYC).", "pydefect, finite-size charge corrections, 41 runs: 2 to 4 s each on 4 vCPUs, summing to 91 s.", "Its runs, timed or not, include those on the perfect crystal, and any on an element, but not those behind its hull of competing phases."]}}